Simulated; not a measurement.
{"series": "On oxides, a metal atom takes as many OiPr as its valence", "what_changes": "the surface", "about": "These values are gathered from the members' own records, and the series may have further members that aren't given here. A pair of members is compared in the methods that have both. The methods disagree on it if two put it in opposite orders, each by more than any stated margin, and it's otherwise too close to tell if one is within that margin. Signs are counted likewise. A percentage is null where the mean size is within the margin. Agreement between methods doesn't show that they're right.", "quantities": [{"quantity": "the energy to take up the last ligand from its acid, in eV", "methods_and_checks": ["A model of a step in thermal atomic layer etching. Materials and reagents are varied systematically, so this pair needn't be a known or workable etch. Each value is the energy of its equation's right side less the left, so a large positive one is a very unfavourable step. What isn't in square brackets is a gas. Each gas is the one written molecule, though some would condense or form dimers, as those of Al and Ga do strongly. Plane-wave PAW DFT, with no zero-point terms. Learned potentials proposed the structures, r²SCAN+rVV10 converged them, and any other method is a single point on those. RPBE has no dispersion term, so can put a state that dispersion binds, as it does a large adsorbed molecule, far too high. This sort missed our check against whether acetylacetone etches oxide powders continuously, a little or not at all, which tests only an order. Over 9 cases, the energy of an atom's whole removal from one flat face in r²SCAN+rVV10 put 7 of 20 like pairs (35%) in the measured order, where the mark was 75% and chance gives 50%. So these energies alone don't tell which oxides an acid etches. No other acid was tested. Split afterwards, 4 of 6 pairs of one valence were right, but only 3 of the other 14. The likely reason is that these energies lack the entropy of the gas that is used up, and so favour a metal that takes more ligands. With two or more ligands on the atom, one search alone can miss a far lower form. "], "members": [{"member": "amorphous SiO₂ with 1.4 free OH per nm²", "note": "[Si with 3 OiPr, 3 H] + iPrOH → [Si with 4 OiPr, 4 H]. With 3 OiPr, 1 proton lies under the surface, and no way there was calculated. So that state's energy isn't that of binding on top. With 3 OiPr, 1 of the surface's own O has changed site. That state's energy includes this, on which the methods can differ much. With 3 OiPr, the Si atom has moved 2.2 Å from its site, and is already partly removed. With 4 OiPr, 1 of the surface's own O has changed site. That state's energy includes this, on which the methods can differ much. With 4 OiPr, the Si atom has moved 4.7 Å from its site, and is already partly removed. OiPr is isopropoxide. By a learned potential, the surface with 4 OiPr on its Si atom and 4 H on its O atoms is metastable by about 0.2 eV. The reacting Si is in a strained three-membered ring, so it's probably more reactive than most of a silica surface. The whole face can rebuild to a lower form. Its own record lists a doubt.", "r²SCAN+rVV10": -0.56, "HSE06-D3(BJ)": -0.55, "rev-vdW-DF2": -0.51, "RPBE": 0.24, "ωB97M-V": -0.58}, {"member": "bare MgO(100)", "note": "[Mg with 1 OiPr, 1 H] + iPrOH → [Mg with 2 OiPr, 2 H]. OiPr is isopropoxide. By DFT, the surface with 1 OiPr on its Mg atom and 1 H on its O atoms is metastable by about 1.1 eV.", "r²SCAN+rVV10": -1.74, "HSE06-D3(BJ)": -1.85, "rev-vdW-DF2": -1.51, "RPBE": -0.58, "ωB97M-V": -1.65}, {"member": "bare bixbyite In₂O₃(111)", "note": "No reliable value was found."}, {"member": "bare monoclinic HfO₂(-111)", "note": "No reliable value was found."}, {"member": "bare monoclinic ZrO₂(-111)", "note": "[Zr with 3 OiPr, 3 H] + iPrOH → [Zr with 4 OiPr, 4 H]. With 3 OiPr, 2 of the surface's own O have changed site. That state's energy includes this, on which the methods can differ much. With 3 OiPr, a ligand is mainly bonded to a neighbouring Zr atom. With 4 OiPr, the Zr atom has moved 2.4 Å from its site, and is already partly removed. OiPr is isopropoxide. By a learned potential, the surface with 3 OiPr on its Zr atom and 3 H on its O atoms is metastable by about 0.6 eV. Its own record lists a doubt.", "r²SCAN+rVV10": -0.73, "HSE06-D3(BJ)": -0.73, "rev-vdW-DF2": -0.83, "ωB97M-V": -0.59}, {"member": "bare rutile SnO₂(110)", "note": "[Sn with 3 OiPr, 3 H] + iPrOH → [Sn with 4 OiPr, 4 H]. With 3 OiPr, the Sn atom has moved 5.7 Å from its site, and is already partly removed. With 4 OiPr, the Sn atom has moved 6.2 Å from its site, and is already partly removed. OiPr is isopropoxide. By a learned potential, the surface with 3 OiPr on its Sn atom and 3 H on its O atoms is metastable by about 2.2 eV. Its own record lists a doubt.", "r²SCAN+rVV10": -0.19, "HSE06-D3(BJ)": -0.05, "rev-vdW-DF2": -0.09, "RPBE": 1.06, "ωB97M-V": -0.14}, {"member": "bare rutile TiO₂(110)", "note": "[Ti with 3 OiPr, 3 H] + iPrOH → [Ti with 4 OiPr, 4 H]. With 3 OiPr, the Ti atom has moved 5.2 Å from its site, and is already partly removed. With 4 OiPr, 1 of the surface's own O has changed site. That state's energy includes this, on which the methods can differ much. With 4 OiPr, the Ti atom has moved 5.4 Å from its site, and is already partly removed. OiPr is isopropoxide. By a learned potential, the surface with 4 OiPr on its Ti atom and 4 H on its O atoms is metastable by about 0.4 eV. Its own record lists a doubt.", "r²SCAN+rVV10": -0.4, "HSE06-D3(BJ)": -0.33, "rev-vdW-DF2": -0.18, "ωB97M-V": -0.45}, {"member": "bare wurtzite ZnO(10-10)", "note": "[Zn with 1 OiPr, 1 H] + iPrOH → [Zn with 2 OiPr, 2 H]. With 2 OiPr, 1 of the surface's own O has changed site. That state's energy includes this, on which the methods can differ much. OiPr is isopropoxide.", "r²SCAN+rVV10": -1.69, "HSE06-D3(BJ)": -1.6, "rev-vdW-DF2": -1.41, "RPBE": -0.13, "ωB97M-V": -1.71}, {"member": "bare α-Al₂O₃(0001)", "note": "[Al with 2 OiPr, 2 H] + iPrOH → [Al with 3 OiPr, 3 H]. With 2 OiPr, the Al atom has moved 3.0 Å from its site. With 3 OiPr, the Al atom has moved 5.6 Å from its site. OiPr is isopropoxide.", "r²SCAN+rVV10": -3.48, "HSE06-D3(BJ)": -3.49, "rev-vdW-DF2": -3.2, "RPBE": -2.17, "ωB97M-V": -3.5}, {"member": "bare β-Ga₂O₃(010)", "note": "[Ga with 2 OiPr, 2 H] + iPrOH → [Ga with 3 OiPr, 3 H]. With 2 OiPr, 1 of the surface's own O has changed site. That state's energy includes this, on which the methods can differ much. With 3 OiPr, 1 of the surface's own O has changed site. That state's energy includes this, on which the methods can differ much. With 3 OiPr, the Ga atom has moved 3.5 Å from its site, and is already partly removed. OiPr is isopropoxide. The whole face can rebuild to a lower form.", "r²SCAN+rVV10": -1.6, "HSE06-D3(BJ)": -1.55, "rev-vdW-DF2": -1.48, "RPBE": -1.16, "ωB97M-V": -1.53}]}, {"quantity": "the energy for the atom to leave with its ligands, in eV", "methods_and_checks": ["A model of a step in thermal atomic layer etching. Materials and reagents are varied systematically, so this pair needn't be a known or workable etch. Each value is the energy of its equation's right side less the left, so a large positive one is a very unfavourable step. What isn't in square brackets is a gas. Each gas is the one written molecule, though some would condense or form dimers, as those of Al and Ga do strongly. Plane-wave PAW DFT, with no zero-point terms. Learned potentials proposed the structures, r²SCAN+rVV10 converged them, and any other method is a single point on those. RPBE has no dispersion term, so can put a state that dispersion binds, as it does a large adsorbed molecule, far too high. This sort missed our check against whether acetylacetone etches oxide powders continuously, a little or not at all, which tests only an order. Over 9 cases, the energy of an atom's whole removal from one flat face in r²SCAN+rVV10 put 7 of 20 like pairs (35%) in the measured order, where the mark was 75% and chance gives 50%. So these energies alone don't tell which oxides an acid etches. No other acid was tested. Split afterwards, 4 of 6 pairs of one valence were right, but only 3 of the other 14. The likely reason is that these energies lack the entropy of the gas that is used up, and so favour a metal that takes more ligands. With two or more ligands on the atom, one search alone can miss a far lower form. "], "members": [{"member": "amorphous SiO₂ with 1.4 free OH per nm²", "note": "[Si with 4 OiPr, 4 H] → [vacancy, 4 H] + Si(OiPr)₄. With 4 OiPr, 1 of the surface's own O has changed site. That state's energy includes this, on which the methods can differ much. With 4 OiPr, the Si atom has moved 4.7 Å from its site, and is already partly removed. Around the vacancy, 1 proton lies under the surface, and no way there was calculated. So that state's energy isn't that of binding on top. Around the vacancy, 1 of the surface's own O has changed site. That state's energy includes this, on which the methods can differ much. By a learned potential, the surface without its Si atom and with 4 H in its place is metastable by about 1.1 eV. The reacting Si is in a strained three-membered ring, so it's probably more reactive than most of a silica surface. The whole face can rebuild to a lower form. Its own record lists a doubt.", "r²SCAN+rVV10": 1.6, "HSE06-D3(BJ)": 1.64, "rev-vdW-DF2": 1.41, "RPBE": -0.62, "ωB97M-V": 1.67}, {"member": "bare MgO(100)", "note": "[Mg with 2 OiPr, 2 H] → [vacancy, 2 H] + Mg(OiPr)₂. By a learned potential, the surface with 2 OiPr on its Mg atom and 2 H on its O atoms is metastable by about 0.5 eV.", "r²SCAN+rVV10": 4.22, "HSE06-D3(BJ)": 4.65, "rev-vdW-DF2": 3.74, "RPBE": 2.22, "ωB97M-V": 4.11}, {"member": "bare bixbyite In₂O₃(111)", "note": "No reliable value was found."}, {"member": "bare monoclinic HfO₂(-111)", "note": "[Hf with 4 OiPr, 4 H] → [vacancy, 4 H] + Hf(OiPr)₄. With 4 OiPr, the Hf atom has moved 2.4 Å from its site, and is already partly removed. Its own record lists a doubt.", "r²SCAN+rVV10": 4.66, "HSE06-D3(BJ)": 4.73, "rev-vdW-DF2": 3.87, "RPBE": 0.31, "ωB97M-V": 4.88}, {"member": "bare monoclinic ZrO₂(-111)", "note": "[Zr with 4 OiPr, 4 H] → [vacancy, 4 H] + Zr(OiPr)₄. With 4 OiPr, the Zr atom has moved 2.4 Å from its site, and is already partly removed. By a learned potential, the surface with 4 OiPr on its Zr atom and 4 H on its O atoms is metastable by about 0.4 eV. Its own record lists a doubt.", "r²SCAN+rVV10": 4.45, "HSE06-D3(BJ)": 4.59, "rev-vdW-DF2": 3.73, "RPBE": 0.17, "ωB97M-V": 4.69}, {"member": "bare rutile SnO₂(110)", "note": "[Sn with 4 OiPr, 4 H] → [vacancy, 4 H] + Sn(OiPr)₄. With 4 OiPr, the Sn atom has moved 6.2 Å from its site, and is already partly removed. By a learned potential, the surface with 4 OiPr on its Sn atom and 4 H on its O atoms is metastable by about 1.5 eV. Its own record lists a doubt.", "r²SCAN+rVV10": 3.92, "HSE06-D3(BJ)": 3.84, "rev-vdW-DF2": 3.14, "RPBE": -0.16, "ωB97M-V": 4.1}, {"member": "bare rutile TiO₂(110)", "note": "[Ti with 4 OiPr, 4 H] → [vacancy, 4 H] + Ti(OiPr)₄. With 4 OiPr, 1 of the surface's own O has changed site. That state's energy includes this, on which the methods can differ much. With 4 OiPr, the Ti atom has moved 5.4 Å from its site, and is already partly removed. By a learned potential, the surface with 4 OiPr on its Ti atom and 4 H on its O atoms is metastable by about 0.4 eV. Its own record lists a doubt.", "r²SCAN+rVV10": 3.01, "HSE06-D3(BJ)": 3.2, "rev-vdW-DF2": 2.39, "ωB97M-V": 3.2}, {"member": "bare wurtzite ZnO(10-10)", "note": "[Zn with 2 OiPr, 2 H] → [vacancy, 2 H] + Zn(OiPr)₂. With 2 OiPr, 1 of the surface's own O has changed site. That state's energy includes this, on which the methods can differ much.", "r²SCAN+rVV10": 3.98, "HSE06-D3(BJ)": 3.9, "rev-vdW-DF2": 3.28, "RPBE": 1.22, "ωB97M-V": 4.03}, {"member": "bare α-Al₂O₃(0001)", "note": "[Al with 3 OiPr, 3 H] → [vacancy, 3 H] + Al(OiPr)₃. With 3 OiPr, the Al atom has moved 5.6 Å from its site.", "r²SCAN+rVV10": 7.62, "HSE06-D3(BJ)": 7.87, "rev-vdW-DF2": 7.0, "RPBE": 4.7, "ωB97M-V": 7.69}, {"member": "bare β-Ga₂O₃(010)", "note": "[Ga with 3 OiPr, 3 H] → [vacancy, 3 H] + Ga(OiPr)₃. With 3 OiPr, 1 of the surface's own O has changed site. That state's energy includes this, on which the methods can differ much. With 3 OiPr, the Ga atom has moved 3.5 Å from its site, and is already partly removed. Around the vacancy, 1 of the surface's own O has changed site. That state's energy includes this, on which the methods can differ much. The whole face can rebuild to a lower form.", "r²SCAN+rVV10": 5.26, "HSE06-D3(BJ)": 5.21, "rev-vdW-DF2": 4.44, "RPBE": 2.07, "ωB97M-V": 5.32}]}, {"quantity": "the energy of the whole removal from this site, in eV", "methods_and_checks": ["A model of a step in thermal atomic layer etching. Materials and reagents are varied systematically, so this pair needn't be a known or workable etch. Each value is the energy of its equation's right side less the left, so a large positive one is a very unfavourable step. What isn't in square brackets is a gas. Each gas is the one written molecule, though some would condense or form dimers, as those of Al and Ga do strongly. Plane-wave PAW DFT, with no zero-point terms. Learned potentials proposed the structures, r²SCAN+rVV10 converged them, and any other method is a single point on those. RPBE has no dispersion term, so can put a state that dispersion binds, as it does a large adsorbed molecule, far too high. This sort missed our check against whether acetylacetone etches oxide powders continuously, a little or not at all, which tests only an order. Over 9 cases, the energy of an atom's whole removal from one flat face in r²SCAN+rVV10 put 7 of 20 like pairs (35%) in the measured order, where the mark was 75% and chance gives 50%. So these energies alone don't tell which oxides an acid etches. No other acid was tested. Split afterwards, 4 of 6 pairs of one valence were right, but only 3 of the other 14. The likely reason is that these energies lack the entropy of the gas that is used up, and so favour a metal that takes more ligands. With two or more ligands on the atom, one search alone can miss a far lower form. "], "members": [{"member": "amorphous SiO₂ with 1.4 free OH per nm²", "note": "[surface] + 4 iPrOH → [vacancy, 4 H] + Si(OiPr)₄. Around the vacancy, 1 proton lies under the surface, and no way there was calculated. So that state's energy isn't that of binding on top. Around the vacancy, 1 of the surface's own O has changed site. That state's energy includes this, on which the methods can differ much. By a learned potential, the surface without its Si atom and with 4 H in its place is metastable by about 1.1 eV. The reacting Si is in a strained three-membered ring, so it's probably more reactive than most of a silica surface. The whole face can rebuild to a lower form. Its own record lists a doubt.", "r²SCAN+rVV10": -3.09, "HSE06-D3(BJ)": -2.95, "rev-vdW-DF2": -2.8, "RPBE": -1.75, "ωB97M-V": -3.01}, {"member": "bare MgO(100)", "note": "[surface] + 2 iPrOH → [vacancy, 2 H] + Mg(OiPr)₂.", "r²SCAN+rVV10": 2.81, "HSE06-D3(BJ)": 3.07, "rev-vdW-DF2": 2.64, "RPBE": 2.59, "ωB97M-V": 2.82}, {"member": "bare bixbyite In₂O₃(111)", "note": "[surface] + 3 iPrOH → [vacancy, 3 H] + In(OiPr)₃.", "r²SCAN+rVV10": 1.34, "HSE06-D3(BJ)": 1.41, "rev-vdW-DF2": 1.2, "RPBE": 1.32, "ωB97M-V": 1.42}, {"member": "bare monoclinic HfO₂(-111)", "note": "[surface] + 4 iPrOH → [vacancy, 4 H] + Hf(OiPr)₄. Its own record lists a doubt.", "r²SCAN+rVV10": -0.72, "HSE06-D3(BJ)": -0.56, "rev-vdW-DF2": -0.77, "RPBE": -0.52, "ωB97M-V": -0.58}, {"member": "bare monoclinic ZrO₂(-111)", "note": "[surface] + 4 iPrOH → [vacancy, 4 H] + Zr(OiPr)₄. Its own record lists a doubt.", "r²SCAN+rVV10": -0.64, "HSE06-D3(BJ)": -0.48, "rev-vdW-DF2": -0.71, "RPBE": -0.56, "ωB97M-V": -0.57}, {"member": "bare rutile SnO₂(110)", "note": "[surface] + 4 iPrOH → [vacancy, 4 H] + Sn(OiPr)₄. Its own record lists a doubt.", "r²SCAN+rVV10": -0.63, "HSE06-D3(BJ)": -0.36, "rev-vdW-DF2": -0.55, "RPBE": 0.0, "ωB97M-V": -0.63}, {"member": "bare rutile TiO₂(110)", "note": "[surface] + 4 iPrOH → [vacancy, 4 H] + Ti(OiPr)₄. Its own record lists a doubt.", "r²SCAN+rVV10": -1.12, "HSE06-D3(BJ)": -0.81, "rev-vdW-DF2": -1.03, "RPBE": -0.26, "ωB97M-V": -1.1}, {"member": "bare wurtzite ZnO(10-10)", "note": "[surface] + 2 iPrOH → [vacancy, 2 H] + Zn(OiPr)₂.", "r²SCAN+rVV10": 0.8, "HSE06-D3(BJ)": 0.9, "rev-vdW-DF2": 0.57, "RPBE": 0.45, "ωB97M-V": 0.8}, {"member": "bare α-Al₂O₃(0001)", "note": "[surface] + 3 iPrOH → [vacancy, 3 H] + Al(OiPr)₃.", "r²SCAN+rVV10": -0.53, "HSE06-D3(BJ)": -0.26, "rev-vdW-DF2": -0.48, "RPBE": -0.1, "ωB97M-V": -0.45}, {"member": "bare β-Ga₂O₃(010)", "note": "[surface] + 3 iPrOH → [vacancy, 3 H] + Ga(OiPr)₃. Around the vacancy, 1 of the surface's own O has changed site. That state's energy includes this, on which the methods can differ much. The whole face can rebuild to a lower form.", "r²SCAN+rVV10": -2.1, "HSE06-D3(BJ)": -2.0, "rev-vdW-DF2": -2.02, "RPBE": -1.87, "ωB97M-V": -2.05}], "agreement": {"margin": 0.03, "all methods but RPBE": {"on_each_member's_sign": {"agree": 10, "disagree": 0}, "on_each_pair's_order": {"agree": 42, "disagree": 2, "too_close_to_tell": 1}}, "all methods": {"on_each_member's_sign": {"agree": 9, "disagree": 0, "too_close_to_tell": 1}, "on_each_pair's_order": {"agree": 38, "disagree": 7}}, "HSE06-D3(BJ) against r²SCAN+rVV10": {"on_each_member's_sign": {"agree": 10, "disagree": 0}, "on_each_pair's_order": {"agree": 44, "disagree": 0, "too_close_to_tell": 1}, "mean_difference": 0.184, "mean_absolute_difference_as_percent_of_the_mean_size": 13.4, "mean_absolute_difference_in_changes_between_members_as_percent_of_their_mean_size": 5.2}, "rev-vdW-DF2 against r²SCAN+rVV10": {"on_each_member's_sign": {"agree": 10, "disagree": 0}, "on_each_pair's_order": {"agree": 44, "disagree": 0, "too_close_to_tell": 1}, "mean_difference": -0.007, "mean_absolute_difference_as_percent_of_the_mean_size": 9.1, "mean_absolute_difference_in_changes_between_members_as_percent_of_their_mean_size": 9.3}, "ωB97M-V against r²SCAN+rVV10": {"on_each_member's_sign": {"agree": 10, "disagree": 0}, "on_each_pair's_order": {"agree": 42, "disagree": 1, "too_close_to_tell": 2}, "mean_difference": 0.053, "mean_absolute_difference_as_percent_of_the_mean_size": 3.8, "mean_absolute_difference_in_changes_between_members_as_percent_of_their_mean_size": 2.7}, "RPBE against r²SCAN+rVV10": {"on_each_member's_sign": {"agree": 9, "disagree": 0, "too_close_to_tell": 1}, "on_each_pair's_order": {"agree": 39, "disagree": 5, "too_close_to_tell": 1}, "mean_difference": 0.318, "mean_absolute_difference_as_percent_of_the_mean_size": 31.6, "mean_absolute_difference_in_changes_between_members_as_percent_of_their_mean_size": 31.0}}}, {"quantity": "the energy of the whole removal from the bulk crystal, in eV", "methods_and_checks": ["A model of a step in thermal atomic layer etching. Materials and reagents are varied systematically, so this pair needn't be a known or workable etch. Each value is the energy of its equation's right side less the left, so a large positive one is a very unfavourable step. What isn't in square brackets is a gas. Each gas is the one written molecule, though some would condense or form dimers, as those of Al and Ga do strongly. Plane-wave PAW DFT, with no zero-point terms. Learned potentials proposed the structures, r²SCAN+rVV10 converged them, and any other method is a single point on those. RPBE has no dispersion term, so can put a state that dispersion binds, as it does a large adsorbed molecule, far too high. This sort missed our check against whether acetylacetone etches oxide powders continuously, a little or not at all, which tests only an order. Over 9 cases, the energy of an atom's whole removal from one flat face in r²SCAN+rVV10 put 7 of 20 like pairs (35%) in the measured order, where the mark was 75% and chance gives 50%. So these energies alone don't tell which oxides an acid etches. No other acid was tested. Split afterwards, 4 of 6 pairs of one valence were right, but only 3 of the other 14. The likely reason is that these energies lack the entropy of the gas that is used up, and so favour a metal that takes more ligands. With two or more ligands on the atom, one search alone can miss a far lower form. "], "members": [{"member": "bare MgO(100)", "note": "[Mg's share of the crystal] + 2 iPrOH → Mg(OiPr)₂ + H₂O. It doesn't depend on the face.", "r²SCAN+rVV10": 3.26, "HSE06-D3(BJ)": 3.43, "rev-vdW-DF2": 2.9, "RPBE": 2.37, "ωB97M-V": 3.2}, {"member": "bare bixbyite In₂O₃(111)", "note": "[In's share of the crystal] + 3 iPrOH → In(OiPr)₃ + 1.5 H₂O. It doesn't depend on the face.", "r²SCAN+rVV10": 2.58, "HSE06-D3(BJ)": 2.55, "rev-vdW-DF2": 2.12, "RPBE": 1.64, "ωB97M-V": 2.6}, {"member": "bare monoclinic HfO₂(-111)", "note": "[Hf's share of the crystal] + 4 iPrOH → Hf(OiPr)₄ + 2 H₂O. It doesn't depend on the face. Its own record lists a doubt.", "r²SCAN+rVV10": 1.79, "HSE06-D3(BJ)": 1.8, "rev-vdW-DF2": 1.4, "RPBE": 0.8, "ωB97M-V": 1.87}, {"member": "bare monoclinic ZrO₂(-111)", "note": "[Zr's share of the crystal] + 4 iPrOH → Zr(OiPr)₄ + 2 H₂O. It doesn't depend on the face. Its own record lists a doubt.", "r²SCAN+rVV10": 1.69, "HSE06-D3(BJ)": 1.74, "rev-vdW-DF2": 1.33, "RPBE": 0.66, "ωB97M-V": 1.75}, {"member": "bare rutile SnO₂(110)", "note": "[Sn's share of the crystal] + 4 iPrOH → Sn(OiPr)₄ + 2 H₂O. It doesn't depend on the face. Its own record lists a doubt.", "r²SCAN+rVV10": 1.88, "HSE06-D3(BJ)": 1.91, "rev-vdW-DF2": 1.48, "RPBE": 1.17, "ωB97M-V": 1.89}, {"member": "bare rutile TiO₂(110)", "note": "[Ti's share of the crystal] + 4 iPrOH → Ti(OiPr)₄ + 2 H₂O. It doesn't depend on the face. Its own record lists a doubt.", "r²SCAN+rVV10": 0.76, "HSE06-D3(BJ)": 0.9, "rev-vdW-DF2": 0.48, "RPBE": 0.17, "ωB97M-V": 0.8}, {"member": "bare wurtzite ZnO(10-10)", "note": "[Zn's share of the crystal] + 2 iPrOH → Zn(OiPr)₂ + H₂O. It doesn't depend on the face.", "r²SCAN+rVV10": 2.04, "HSE06-D3(BJ)": 2.06, "rev-vdW-DF2": 1.67, "RPBE": 1.2, "ωB97M-V": 2.06}, {"member": "bare α-Al₂O₃(0001)", "note": "[Al's share of the crystal] + 3 iPrOH → Al(OiPr)₃ + 1.5 H₂O. It doesn't depend on the face.", "r²SCAN+rVV10": 2.4, "HSE06-D3(BJ)": 2.5, "rev-vdW-DF2": 2.08, "RPBE": 1.6, "ωB97M-V": 2.38}, {"member": "bare β-Ga₂O₃(010)", "note": "[Ga's share of the crystal] + 3 iPrOH → Ga(OiPr)₃ + 1.5 H₂O. It doesn't depend on the face.", "r²SCAN+rVV10": 1.88, "HSE06-D3(BJ)": 1.87, "rev-vdW-DF2": 1.51, "RPBE": 1.05, "ωB97M-V": 1.89}], "agreement": {"margin": 0.03, "all methods but RPBE": {"on_each_member's_sign": {"agree": 9, "disagree": 0}, "on_each_pair's_order": {"agree": 33, "disagree": 0, "too_close_to_tell": 3}}, "all methods": {"on_each_member's_sign": {"agree": 9, "disagree": 0}, "on_each_pair's_order": {"agree": 32, "disagree": 0, "too_close_to_tell": 4}}, "HSE06-D3(BJ) against r²SCAN+rVV10": {"on_each_member's_sign": {"agree": 9, "disagree": 0}, "on_each_pair's_order": {"agree": 35, "disagree": 0, "too_close_to_tell": 1}, "mean_difference": 0.0533, "mean_absolute_difference_as_percent_of_the_mean_size": 3.1, "mean_absolute_difference_in_changes_between_members_as_percent_of_their_mean_size": 10.4}, "rev-vdW-DF2 against r²SCAN+rVV10": {"on_each_member's_sign": {"agree": 9, "disagree": 0}, "on_each_pair's_order": {"agree": 35, "disagree": 0, "too_close_to_tell": 1}, "mean_difference": -0.368, "mean_absolute_difference_as_percent_of_the_mean_size": 18.1, "mean_absolute_difference_in_changes_between_members_as_percent_of_their_mean_size": 7.3}, "ωB97M-V against r²SCAN+rVV10": {"on_each_member's_sign": {"agree": 9, "disagree": 0}, "on_each_pair's_order": {"agree": 33, "disagree": 0, "too_close_to_tell": 3}, "mean_difference": 0.0178, "mean_absolute_difference_as_percent_of_the_mean_size": 1.8, "mean_absolute_difference_in_changes_between_members_as_percent_of_their_mean_size": 6.2}, "RPBE against r²SCAN+rVV10": {"on_each_member's_sign": {"agree": 9, "disagree": 0}, "on_each_pair's_order": {"agree": 34, "disagree": 0, "too_close_to_tell": 2}, "mean_difference": -0.847, "mean_absolute_difference_as_percent_of_the_mean_size": 41.7, "mean_absolute_difference_in_changes_between_members_as_percent_of_their_mean_size": 20.9}}}]}